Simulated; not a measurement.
{"formula": "AgSn3Se4", "space_group": "I4/mmm", "property": "electric field gradients and quadrupole couplings", "method": {"name": "r²SCAN+rVV10", "program": "dft", "known_error": "In our tests on 74 crystals, 83 quadrupole couplings of various elements lay typically 10% from the measured ones, and within 25% four times in five, though small ones can be far off."}, "notes": ["The gradients are for atoms at rest. Vzz is the tensor's principal value of largest size. A site's number counts its element's sites in the structure's order.", "Spin–orbit coupling is left out, which can move the gradients at and beside Sn. In our tests it moved some heavy elements' by next to nothing, and Bi's in Bi₂Se₃ by over half."], "caution": "Some of these results are doubtful; see the notes after them.", "structure": {"cell": {"a": 5.828, "c": 11.641}, "sites": [["Ag", "2a", 0, 0, 0], ["Sn", "2b", 0, 0, 0.5], ["Sn", "4d", 0, 0.5, 0.25], ["Se", "4c", 0, 0.5, 0], ["Se", "4e", 0, 0, 0.2471]], "relaxed_in": "r²SCAN+rVV10", "starting_structure": "a calculated one from the Alexandria database"}, "values": {"sites": {"Ag": {"Vzz_1e21_V_per_m2": 1.96, "asymmetry": 0.0, "Vzz_axis": "along c (towards a neighbouring Se)"}, "Sn1": {"Vzz_1e21_V_per_m2": 0.96, "asymmetry": 0.0}, "Sn2": {"Vzz_1e21_V_per_m2": -1.88, "asymmetry": 0.0}, "Se1": {"Vzz_1e21_V_per_m2": -12.4, "asymmetry": 0.11}, "Se2": {"Vzz_1e21_V_per_m2": -5.31, "asymmetry": 0.0}}}, "ground_state": {"method": "r²SCAN+rVV10", "program": "dft", "energy_above_hull_meV_per_atom": 40, "magnetic_order": "none"}, "notes_on_the_results": {"notes": ["At Ag, a coarser mesh of k-points changes the gradient by 12%.", "By Löwdin's projections, Ag's d orbitals hold 9.90 electrons, and dxy + dx²−y² − (dxz + dyz)/2 − dz² is +0.02, with z along the axis of Vzz. These counts move charge from anions to cations, so they compare only between sites with like neighbours, and to about 0.03 electron. A positive imbalance makes Vzz more positive, but uneven p orbitals, which aren't counted, often outweigh it.", "At Sn1, Sn2, Se1 and Se2, a coarser mesh of k-points may change the gradient by up to a quarter, or by 0.04 × 10²¹ V/m² where it is small."]}, "run_times": {"this_property": ["r²SCAN+rVV10 single point with electric field gradients, 2 runs (8 atoms): 11 s (972 k-points) and 12 s (2,025 k-points) on 16 vCPUs (AMD EPYC).", "r²SCAN+rVV10 single point (8 atoms, 432 k-points): 26 s on 4 vCPUs (AMD EPYC).", "Together these used 7.9 vCPU-minutes."]}}